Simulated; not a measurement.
{"formula": "Hf2SbTe2", "space_group": "R-3m", "property": "electric field gradients and quadrupole couplings", "method": {"name": "r²SCAN+rVV10", "program": "dft", "known_error": "In our tests on 74 crystals, 83 quadrupole couplings of various elements lay typically 10% from the measured ones, and within 25% four times in five, though small ones can be far off."}, "notes": ["The gradients are for atoms at rest. Vzz is the tensor's principal value of largest size. A coupling is the size of eQVzz/h, for the isotope's tabulated quadrupole moment Q (Stone, IAEA, INDC(NDS)-0833, 2021).", "Spin–orbit coupling is left out, which can move the gradients at and beside Hf, Sb and Te. In our tests it moved some heavy elements' by next to nothing, and Bi's in Bi₂Se₃ by over half."], "caution": "Some of these results are doubtful; see the notes after them.", "values": {"sites": {"Hf": {"Vzz_1e21_V_per_m2": -3.94, "asymmetry": 0.0, "isotope": "177Hf", "quadrupole_coupling_size_MHz": 321, "highest_NQR_line_MHz": 68.9}, "Sb": {"Vzz_1e21_V_per_m2": -2.8, "asymmetry": 0.0, "Vzz_axis": "along c", "isotope": "121Sb", "quadrupole_coupling_size_MHz": 36.8, "highest_NQR_line_MHz": 11.0}, "Te": {"Vzz_1e21_V_per_m2": -1.53, "asymmetry": 0.0}}}, "structure": {"cell": {"a": 4.01, "c": 30.293}, "sites": [["Hf", "6c", 0, 0, 0.3897], ["Sb", "3a", 0, 0, 0], ["Te", "6c", 0, 0, 0.2203]], "relaxed_in": "r²SCAN+rVV10", "starting_structure": "a calculated one from the Alexandria database"}, "ground_state": {"method": "r²SCAN+rVV10", "program": "dft", "energy_above_hull_meV_per_atom": 68, "magnetic_order": "none"}, "notes_on_the_results": {"notes": ["By Löwdin's projections, Sb's p orbital along the axis of Vzz holds 1.30 electrons, and the two across it 1.28 each on average. These counts move charge from anions to cations, so they compare only between sites with like neighbours, and to about 0.03 electron. In our tests an imbalance of under 0.2 electron followed the gradient poorly.", "At Hf and Te, a coarser mesh of k-points may change the gradient by up to a quarter, or by 0.04 × 10²¹ V/m² where it is small."]}, "run_times": {"this_property": ["r²SCAN+rVV10 single point with electric field gradients, 2 runs (5 atoms): 16 s (1,728 k-points) and 19 s (3,200 k-points) on 16 vCPUs (Intel Xeon).", "r²SCAN+rVV10 single point (5 atoms, 722 k-points): 30 s on 4 vCPUs (Intel Xeon).", "Together these used 11 vCPU-minutes."]}}